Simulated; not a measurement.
{"property": "capture of carriers at a defect's level", "host": "monoclinic HfO₂", "formula": "HfO2", "space_group": "P2_1/c", "defect": "an interstitial H next to an interstitial N", "symbol": "H_i–N_i", "level": "(+1/0)", "method": "Every value is calculated by DFT, and not measured, in our plane-wave PAW DFT code. Each is under its method's name: the screened hybrid HSE06; DD-r²SCAN, which is r²SCAN with a share of 1/ε∞ = 0.22 of unscreened exact exchange; the middle-range hybrid HISS; or plain r²SCAN, whose gap is too narrow. The cell has 144 sites, on r²SCAN's lattice, with one mean-value k-point and smooth cutoffs centred on 510 eV (HSE06 and HISS) and 540 eV (DD-r²SCAN and r²SCAN). Each charge's start came from a search of many sites, shapes and spins in r²SCAN and HSE06, on an earlier build. HSE06 relaxed those starts. To find two states that a downhill path joins, one charge's structure is then given the other charge and relaxed. Each method relaxed both states at those spins, and followed each along the line through the minima, with closed shells kept unpolarised. Lower electronic states were searched for at both minima's structures, and not at the other points. The points take a looser SCF tolerance than the default, which moved a test's energy by under 0.2 meV. Where the carrier leaves its orbital on the defect, the difference of the two curves is extended as a straight line. Levels have Kumagai and Oba's correction (Phys. Rev. B 89, 195205), and count from that method's own band edges. The ions beyond the cell are added, as a second vibration that a point charge displaces, to the relaxation energies, Huang–Rhys factors, light, barriers and cross-sections. Cross-sections follow Alkauskas, Yan and Van de Walle (Phys. Rev. B 90, 075202), on each method's anharmonic curves. All take HSE06's electron–phonon coupling with the bands within 26 meV of the edge, uncorrected for the cell's charge, and a point charge's Sommerfeld factor at HSE06's harmonic mean mass. That analysis is by our own code. There is no spin–orbit coupling, dispersion term, vibrational entropy or narrowing of the gap by vibrations.", "lab_check": {"result": "This kind missed most of the marks that were set before it was compared with measurements. Only its levels passed. The figures are HSE06's, mostly for Si, Ge and GaN, and no gate oxide or silicon nitride was checked.", "levels": "Passed in HSE06 and DD-r²SCAN, and missed in the other two. 55 of 57 were found, and missed by 0.13 eV on average (10% of the gap), and by up to 0.67. DD-r²SCAN's missed by 0.13, HISS's by 0.18 and r²SCAN's by 0.28. Differences within a host missed by 0.14 eV, which is 90% of their mean size, though those over 0.2 eV had the right sign in 93% of pairs. The only three in oxides (Ga₂O₃ and ZnO) were all about 0.4 eV too shallow (34 to 71% of their depth). HSE06's gaps of GaN and AlN are 8% too narrow, and the other hybrids' 5 to 16% too wide. Oxides' gaps may be further off.", "relaxation_energies": "Missed. 20 were too large by 0.17 eV on average (53% of the measured mean), as an offset and not a factor, and the other hybrids' were larger still. In GaN about 0.07 eV of that comes from how the measured ones are defined. Changes within a host were good to 28%, and those over 0.1 eV had the right sign in 96% of pairs. Ten phonon energies were 37% too low, largely as they leave out the ions beyond the cell.", "light": "Missed. All 16 energies were too low, by 0.45 eV on average (17%; DD-r²SCAN's missed by 12% and HISS's by 11%) and by up to 1.3 in ZnO, though changes over 0.2 eV within a host all had the right sign. Ten widths in GaN were within 11% on average, but their order was unreliable.", "cross_sections": "Missed badly. 30 of 44 got a value. The 16 that release under three times their relaxation energy were off by a median factor of 10, and by up to 10⁵. The other 14 were off by a median factor of about 6,000, and by up to 10¹⁰ or more, nearly all too low, as were all 7 at attractive centres.", "barriers": "Missed. The cross-sections' own had a value for only 11, which missed by 0.02 eV on average, or as much as their size. Of the 16 classical barriers on the curves, 8 were under 0.1 eV, and the rest were 0.12 to 2.3 eV. So a high barrier or a small cross-section here doesn't show that the real capture is slow."}, "known_error": "A random sample, of 69 levels of 25 defects, was repeated in HSE06 in a cell about twice as large, at one k-point. In gaps over 2 eV the levels moved by 0.3% of the gap on average, the relaxation energies by 1.5% of their mean and the barriers by 5% of theirs. In narrower gaps those were 1.3%, 7% and 27%, the last mostly in a few cases. Cross-sections typically moved under twofold, but at worst by over 10⁵ (in Ge). By the later, fuller set of those repeats, about one in nine distances between the minima, and one in seven Huang–Rhys factors, moved by 10% or more. Searching 26 crossings in all coordinates changed their barriers by about 20% of their mean, and lowered 5 by over 0.1 eV. In a small cell, VASP's HSE06 repeated 172 sums of the two relaxation energies to 0.3% of their mean in the wider gaps, and to 0.5% in the narrower. In one more it ended in another electronic state, and was 55% higher. A barrier that rests on an extended curve is rough. Searching 61 defects again, with three times the random moves, found a lower state at 7 of their 183 stable charges (4%).", "definitions": "Q is the mass-weighted distance along the straight line from the higher charge's minimum (x = 0) to the lower's (x = 1). A charge's relaxation energy is its energy at the other's structure above its own minimum. Its phonon energy is from the cell's curvature along Q about that minimum, and its Huang–Rhys factor counts the phonons in its relaxation. A barrier on the curves is the least classical energy at which the two states meet, with the carrier at its band's edge. Tunnelling or a crossing off the line can make a real activation energy far lower, and a repulsive centre's field adds to it. Marcus's is (released − λ)²/4λ, for the mean relaxation energy λ, where the two are within twofold. A capture is inverted if it releases more than the final charge's relaxation energy. Light's energies are vertical ones, between the level and that band's edge. They're given where they lie in the gap and both charges keep the carrier on the defect, and don't show that it glows. A width is at half height, for a Gaussian. It takes one vibration along the line for all those in the cell, and so is narrower than they would give wherever soft and stiff ones both take part. A cross-section is for direct capture by many phonons alone, into one final structure, and is the coefficient over √(3kT/m), with the density-of-states mass. It leaves out capture through excited or hydrogen-like states, other vibrations, Auger capture and light, so a real one can be far larger. The carrier is taken to be in its band, though many oxides trap holes by themselves. A host's atom between the sites, with an empty site beside it, has sometimes just swung aside by about 1 Å, with its bonds whole. A small v is a vacancy.", "notes_with_values_in_HSE06_unless_they_name_another_method": ["In this host HSE06 traps a hole with no defect, about 0.11 eV from its band's edge. So a defect binds one only by as much as its level is deeper than that.", "Some of these results are doubtful; see the notes after them."], "band_gap_eV": {"HSE06": 5.72, "DD-r²SCAN": 6.58, "HISS": 6.58, "r²SCAN": 4.59}, "level_above_valence_band_eV": {"HSE06": 1.38, "DD-r²SCAN": 1.84, "HISS": 1.91, "r²SCAN": 0.69}, "distance_between_the_minima_u½Å": {"HSE06": 4.33, "DD-r²SCAN": 4.41, "HISS": 4.58, "r²SCAN": 3.72}, "longest_move_of_an_atom_Å": {"HSE06": 0.46, "DD-r²SCAN": 0.48, "HISS": 0.5, "r²SCAN": 0.38}, "part_of_each_relaxation_energy_from_ions_beyond_the_cell_eV": 0.28, "states": [{"charge": 1, "net_spin_μB": 1, "structure_in_HSE06": "One N lies between the sites, with 1 H at 1.01 Å, 1 O at 1.37 Å and 3 Hf at 2.45 to 2.61 Å. One H lies between the sites, with 1 N at 1.01 Å and 2 O at 1.66 to 1.88 Å. Those two atoms are 1.01 Å apart.", "relaxation_is_a_rough_one_from_an_extended_curve_in": "r²SCAN", "relaxation_energy_eV": {"HSE06": 1.35, "DD-r²SCAN": 1.48, "HISS": 1.65, "r²SCAN": 1.07}, "phonon_energy_meV": {"HSE06": 23, "DD-r²SCAN": 23, "HISS": 24, "r²SCAN": 23}, "Huang_Rhys_factor": {"HSE06": 51.0, "DD-r²SCAN": 54.0, "HISS": 61.0, "r²SCAN": 38.0}}, {"charge": 0, "net_spin_μB": 0, "structure_in_HSE06": "One N lies 0.99 Å from a 3-fold site of O, with 1 H at 1.01 Å, 1 O at 1.45 Å and 3 Hf at 2.20 to 2.79 Å. One H lies between the sites, with 1 N at 1.01 Å and 2 O at 1.82 to 1.97 Å. Those two atoms are 1.01 Å apart.", "relaxation_energy_eV": {"HSE06": 1.81, "DD-r²SCAN": 1.89, "HISS": 1.96, "r²SCAN": 1.58}, "phonon_energy_meV": {"HSE06": 32, "DD-r²SCAN": 33, "HISS": 33, "r²SCAN": 31}, "Huang_Rhys_factor": {"HSE06": 51.0, "DD-r²SCAN": 53.0, "HISS": 54.0, "r²SCAN": 45.0}}], "electron_capture": {"reaction": "H_i–N_i(+1) + e⁻ → H_i–N_i(0)", "centre": "attractive", "energy_released_eV": {"HSE06": 4.34, "DD-r²SCAN": 4.74, "HISS": 4.66, "r²SCAN": 3.9}, "barrier_on_the_curves_eV": {"DD-r²SCAN": "over 2.5", "HISS": "over 2.5"}, "Marcus's_barrier_eV": {"HSE06": 1.2, "DD-r²SCAN": 1.38, "HISS": 1.13, "r²SCAN": 1.25}, "emitted_light_eV": {"HSE06": 2.53, "DD-r²SCAN": 2.85, "HISS": 2.7, "r²SCAN": 2.32}, "its_width_at_0_K_eV": {"HSE06": 0.53, "DD-r²SCAN": 0.53, "HISS": 0.52, "r²SCAN": 0.57}, "absorbed_light_that_frees_the_carrier_eV": {"HSE06": 5.7, "DD-r²SCAN": 6.22, "HISS": 6.32}, "doubts_on_the_cross_section": "An attractive centre often captures much faster through its hydrogen-like states.", "direct_multiphonon_cross_section_at_300_K_cm²": {"HSE06": "under 1e-24", "DD-r²SCAN": "under 1e-24", "HISS": "under 1e-24", "r²SCAN": 4.7e-23}, "in_HSE06": {"coupling_eV_per_u½Å": 0.025, "coupling_taken_at": "H_i–N_i(0)", "Sommerfeld_factor_at_300_K": 10.0}}, "hole_capture": {"reaction": "H_i–N_i(0) + h⁺ → H_i–N_i(+1)", "centre": "neutral", "energy_released_eV": {"HSE06": 1.38, "DD-r²SCAN": 1.84, "HISS": 1.91, "r²SCAN": 0.69}, "barrier_rests_on_an_extended_curve_in": "DD-r²SCAN, HISS and r²SCAN", "barrier_on_the_curves_eV": {"HSE06": 0.0, "DD-r²SCAN": 0.04, "HISS": 0.02, "r²SCAN": 0.05}, "Marcus's_barrier_eV": {"HSE06": 0.01, "DD-r²SCAN": 0.0, "HISS": 0.0, "r²SCAN": 0.08}, "emitted_light_eV": {"DD-r²SCAN": 0.36, "HISS": 0.26}, "absorbed_light_that_frees_the_carrier_eV": {"HSE06": 3.19, "DD-r²SCAN": 3.73, "HISS": 3.87, "r²SCAN": 2.27}, "direct_multiphonon_cross_section_at_300_K_cm²": {"HSE06": 4.2e-15, "DD-r²SCAN": 1.5e-15, "HISS": 2.6e-15, "r²SCAN": 6.1e-16}, "its_range_among_the_hybrids_in_decades": 0.4, "in_HSE06": {"coupling_eV_per_u½Å": 0.0073, "coupling_taken_at": "H_i–N_i(+1)", "Sommerfeld_factor_at_300_K": 1.0, "coefficient_at_300_K_cm³_per_s": 2.8e-08, "cross_section_cm²": {"150 K": 6.6e-15, "450 K": 3e-15}, "its_activation_energy_near_300_K_eV": -0.02}}, "agreement_between_methods": {"the_level_lies": {"in the gap's lower half": "HSE06, DD-r²SCAN, HISS and r²SCAN"}, "the_lower_barrier_on_the_curves_is": {"the hole's": "HSE06, DD-r²SCAN, HISS and r²SCAN"}, "the_electron's_capture_is": {"inverted": "HSE06, DD-r²SCAN, HISS and r²SCAN"}, "the_hole's_capture_is": {"inverted": "HSE06, DD-r²SCAN and HISS", "not inverted": "r²SCAN"}, "range_of_λ_among_the_hybrids_as_percent_of_its_mean": 13}, "atoms_in_HSE06": {"orbital_that_takes_the_carrier": "By Löwdin's projections at x = 0.5 and one k-point, which can make like atoms differ, it has 47% on N1 (mostly p), 16% on O4 (mostly p), 12% on O1 (mostly p) and 6% on Hf2 (mostly d), and 1% on the half of the atoms that is furthest from the defect.", "bonds_and_near_distances_that_change_most_Å_from_+1_to_0": ["Hf6–N1 2.610 → 2.197", "Hf6–H1 2.933 → 2.570", "Hf4–N1 2.463 → 2.788", "Hf2–N1 2.454 → 2.214", "Hf3–N1 3.020 → 3.239", "Hf1–H1 2.384 → 2.571"], "columns": "atom | place at x = 0, in Å from the defect's middle | move to x = 1, in Å | moments at x = 0 and 1, in μB | Bader charges likewise", "nearest_atoms": ["N1 | -0.23 -0.36 -0.27 | -0.27 -0.23 0.17 | 0.55 0.00 | -0.43 -0.83", "H1 | 0.23 0.36 0.27 | -0.19 -0.20 0.04 | 0.02 0.00 | 0.43 0.38", "O1 | -0.88 -1.09 0.68 | -0.09 -0.27 0.36 | 0.15 0.00 | -0.86 -0.91", "O2 | 1.02 1.19 1.47 | -0.01 -0.01 0.00 | 0.00 0.00 | -1.41 -1.42", "O3 | 1.52 1.12 -1.15 | -0.06 -0.03 0.01 | 0.00 0.00 | -1.40 -1.41", "O4 | -1.40 1.65 -0.17 | -0.04 0.12 0.01 | 0.14 0.00 | -1.30 -1.36", "Hf1 | 0.41 2.73 0.04 | -0.03 -0.03 0.00 | 0.00 0.00 | 2.76 2.76", "Hf2 | 0.50 -2.69 -0.06 | -0.06 0.10 -0.01 | 0.03 0.00 | 2.76 2.74", "Hf3 | 2.67 0.05 0.47 | -0.04 -0.01 0.00 | 0.01 0.00 | 2.77 2.77", "Hf4 | 0.78 -0.41 -2.51 | 0.02 -0.01 -0.04 | 0.00 0.00 | 2.77 2.77", "O5 | -0.21 -2.14 -2.03 | 0.02 0.00 -0.08 | 0.00 0.00 | -1.35 -1.35", "O6 | 1.42 -1.49 1.65 | 0.07 0.03 0.03 | 0.01 0.00 | -1.41 -1.41", "Hf5 | -0.02 -0.35 2.76 | 0.01 -0.04 0.02 | 0.00 0.00 | 2.76 2.76", "Hf6 | -2.68 0.14 0.48 | 0.16 -0.07 -0.02 | 0.01 0.00 | 2.75 2.74"]}, "curves_in_HSE06": {"columns": "x | Q in u½Å | the cell's energy in eV above its own minimum, of H_i–N_i(+1) | of H_i–N_i(0). Brackets mark a point that the curve leaves out, as one charge's electrons are changing their state there or before it, and a dash one that wasn't obtained.", "points": ["-1.26 | -5.47 | 2.632 | 5.701", "-0.98 | -4.24 | 1.438 | 4.375", "-0.69 | -2.97 | 0.640 | 3.340", "-0.36 | -1.55 | 0.158 | 2.416", "0.00 | 0.00 | 0.000 | 1.527", "0.25 | 1.08 | 0.069 | 0.959", "0.50 | 2.16 | 0.273 | 0.474", "0.75 | 3.25 | 0.611 | 0.131", "1.00 | 4.33 | 1.071 | 0.000", "1.27 | 5.48 | (1.576) | 0.175", "1.49 | 6.43 | – | 0.621", "1.71 | 7.41 | – | 1.417", "1.94 | 8.41 | – | 2.612"]}, "host_crystal": {"primitive_cell_Å": ["5.1136 0.0000 -0.0068", "0.0000 5.1816 0.0000", "-0.8647 0.0000 5.2237"], "supercell_matrix": [[-1, 2, -1], [1, 2, 1], [2, -1, -1]], "nearest_image_Å": 12.4, "means_over_directions_in_r²SCAN": {"optical_permittivity": 4.55, "static_permittivity": 17.6, "mean_longitudinal_optical_phonon_meV": 83}, "masses_of_one_band_and_valley_in_HSE06": {"electron": {"density_of_states": 1.6, "harmonic_mean": 1.3}, "hole": {"density_of_states": 3.1, "harmonic_mean": 2.7}}}, "notes_on_the_results": {"notes_with_values_in_HSE06_unless_they_name_another_method": ["This H_i–N_i(+1) lies 0.41 eV above the lowest that was found at that charge, and so is metastable. The level between the two charges' lowest states is at 1.79 eV from the valence band's edge.", "H_i–N_i(+1) is never the lowest charge (a negative U), by at least 0.30 eV: +2 and 0 are equal at 2.09 eV from the valence band's edge.", "In HISS the bound on the electron's barrier holds only on this straight line. Two parabolas with the mean relaxation energy would cross at under half that height, so a bent path may be far lower."]}, "run_times": ["HSE06 relaxation and search for lower electronic states in our DFT code, 4 runs (146 atoms): 28 to 42 s each on one H200.", "HSE06 in our DFT code: both charges' relaxations, the points of both curves, and the searches for lower electronic states (146 atoms): 203 s on one H200.", "HSE06 relaxation of the perfect supercell, and band edges in the primitive cell, in our DFT code (144 atoms): 19 s on one H200.", "HSE06 electron–phonon couplings with the band edges in our DFT code (146 atoms): 185 s on one H200.", "DD-r²SCAN in our DFT code: both charges' relaxations, the points of both curves, and the searches for lower electronic states (146 atoms): 257 s on one H200.", "DD-r²SCAN relaxation of the perfect supercell, and band edges in the primitive cell, in our DFT code (144 atoms): 17 s on one H200.", "HISS in our DFT code: both charges' relaxations, the points of both curves, and the searches for lower electronic states (146 atoms): 277 s on one H200.", "HISS relaxation of the perfect supercell, and band edges in the primitive cell, in our DFT code (144 atoms): 49 s on one H200.", "r²SCAN in our DFT code: both charges' relaxations, the points of both curves, and the searches for lower electronic states (146 atoms): 978 s on 32 vCPUs (Intel Xeon).", "r²SCAN relaxation of the perfect supercell, and band edges in the primitive cell, in our DFT code (144 atoms): 20 s on 32 vCPUs (AMD EPYC)."]}